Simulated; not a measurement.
{"material": "amorphous SiO₂/largely crystalline HfO₂ with an oxide layer of 75% Lu and 25% Sc", "family": "dipole layers between amorphous silica and largely crystalline hafnia", "design": {"dopant": "Sc", "codopant": "Lu", "share": 75}, "added_cations_1e14_per_cm2": {"Lu": 5.44, "Sc": 1.81}, "method": "Learned potentials made this structure. NEP89 quenched the two films, and PET-MAD relaxed them, and then, with every mass set to 25 u, melted the middle of the stack at 5000 K, held it at 3200 K for 4.5 ps, cooled it to 1400 K in 9 ps and then to 100 K, and relaxed it. r²SCAN at 500 eV (PAW, Γ point, dipole correction) then relaxed it for up to 12 steps, towards 0.12 eV/Å. Atoms tagged 0 stayed where the potentials put them, and those tagged 2 moved as one body. The undoped stacks' and crystalline oxides' values were calculated beforehand in the DFT code, with the same PAW files. A threshold shift is the vacuum step of a blank, which is the same stack with a layer of HfO₂, less this stack's.", "check_against_measurements": "This method missed its check: for six elements, differences between mean shifts were 0.32 V off, where 0.25 was allowed and predicting no change gives 0.44. That supports a large change's direction, and not its size. The other quantities are unchecked. No measured shift was compared for Lu. Measured with Sc alone, in other stacks: −0.05 V for a whole film of its oxide, with fixed charge taken out (Adachi et al., ECS Transactions 11(4), 157, 2007).", "limits": "There is no silicon channel, gate metal or fixed charge, and the layer was put at the interface by hand. The potentials have no explicit long-range electrostatics. PET-MAD's energies favour large dipoles more than r²SCAN's do, so it probably exaggerates differences between layers. The slab's free faces can set its gap. The melt's height is fixed by an assumed volume for each oxide, which the added thickness mostly repeats.", "note": "This is one small glass. Its step scatters from glass to glass by 0.6 to 1.2 V, depending on the layer, so only the mean of many is a prediction. A state's shares are as the DFT code divides it among the atoms, and another division would give other shares.", "zero_of_the_shifts": "The blank only adds HfO₂ to HfO₂, which should shift nothing, yet its vacuum step lies 0.26 ± 0.05 V from that of the stack with no layer, for an unknown cause. So the zero of these shifts is unsure by about that much, and those from the blank were mostly more negative than the measured ones. This layer's mean shift is negative from the blank and positive from the stack with no layer, so the calculation doesn't show which way it moves a threshold.", "threshold_shift_of_all_cells_V": {"mean": -0.256, "standard_error": 0.078, "cells": 124, "mean_from_the_stack_with_no_layer": 0.012}, "r2SCAN": {"vacuum_step_hafnia_less_silica_eV": -1.722, "slab_gap_eV": 3.78, "highest_filled_state_shares": {"Si": 0.02, "O": 0.92, "Hf": 0.0, "Lu": 0.06, "Sc": 0.0}, "lowest_empty_state_shares": {"Si": 0.0, "O": 0.4, "Hf": 0.59, "Lu": 0.0, "Sc": 0.01}, "threshold_shift_V": 0.474, "largest_force_left_eV_per_angstrom": 0.107, "dopants": {"Lu": {"effective_coordination_number": 5.55, "oxygen_bond_angstrom": 2.221, "share_of_its_oxygens_on_Si": 0.44, "share_of_its_oxygens_on_Hf": 0.6}, "Sc": {"effective_coordination_number": 5.75, "oxygen_bond_angstrom": 2.097, "share_of_its_oxygens_on_Si": 0.09, "share_of_its_oxygens_on_Hf": 0.91}}, "Si_O_Si_bridges": 42, "oxygens_on_one_Si": 12, "O_O_bonds": 0}, "structure_from_the_learned_potentials": {"cell_angstrom": [10.5, 10.5, 29.0], "elements": "Si O O O O O O Si O Si O O Si O Si Si O O O O O O O Si O Si Si Si O Si O O Si O Si O O O Si Si O O O O O O Si Si O O O O O O Si Si O O O O O Si Si O O O O Si O Si O Si Hf O O Hf O O Hf Hf Hf O O Hf O O Hf O O O O O O Hf Hf O O Hf O O O O O O O O Hf O O Hf O O Hf Hf O O Hf O O O O O O Hf O Hf O O O Hf O O O Hf Hf Hf Hf O O O O O Hf Hf Lu O O O Sc Lu Lu O Lu O Lu O Lu O O Sc O O O O", "tags": "11101010101011101001100101010110001111101001011000011100110100110100000121111222111222112121221211121112111222122122121122212111121221212121222211111111111111111111", "positions_angstrom": [[8.218, 3.7, 11.904], [9.698, 3.133, 11.47], [8.341, 4.684, 13.232], [4.388, 4.452, 6.22], [4.641, 9.107, 17.646], [7.135, 4.186, 6.153], [2.004, 1.203, 12.055], [8.097, 5.47, 6.529], [3.255, 1.559, 9.711], [2.338, 1.19, 5.964], [6.479, 1.127, 9.978], [5.652, 2.505, 7.598], [5.524, 7.702, 9.799], [6.791, 6.687, 10.075], [1.791, 2.289, 13.204], [0.326, 8.301, 8.59], [9.569, 7.16, 12.4], [5.387, 7.601, 8.198], [7.51, 8.94, 7.131], [4.03, 7.322, 10.347], [3.222, 8.028, 15.961], [2.685, 3.723, 7.932], [7.8, 0.941, 7.722], [0.545, 3.845, 10.978], [9.202, 10.196, 5.576], [5.991, 0.096, 11.178], [0.176, 9.542, 5.907], [4.284, 9.3, 16.022], [9.549, 5.746, 5.828], [3.205, 0.705, 11.1], [1.205, 6.38, 15.047], [5.148, 8.707, 5.936], [6.307, 1.23, 8.369], [0.181, 9.492, 7.521], [2.642, 8.178, 10.466], [3.151, 2.655, 14.009], [9.941, 7.941, 9.894], [3.164, 6.845, 13.674], [7.28, 5.311, 9.294], [5.132, 10.328, 6.192], [1.476, 3.984, 16.133], [1.743, 5.409, 5.992], [5.978, 4.854, 8.434], [0.593, 1.958, 14.239], [0.517, 6.892, 7.799], [1.138, 2.969, 9.734], [2.17, 7.657, 14.635], [0.481, 6.482, 6.225], [0.49, 7.967, 5.44], [2.345, 2.781, 5.507], [3.814, 0.568, 5.647], [5.854, 9.17, 10.393], [1.878, 8.517, 9.087], [0.244, 5.407, 10.67], [2.765, 4.144, 6.362], [6.256, 7.944, 6.867], [7.641, 4.341, 10.518], [5.375, 9.238, 14.846], [8.501, 5.274, 8.104], [3.014, 9.631, 11.017], [6.557, 0.323, 5.529], [7.849, 10.387, 6.46], [6.69, 10.022, 14.176], [1.563, 7.455, 11.428], [1.267, 0.123, 5.335], [1.528, 3.755, 12.379], [5.297, 0.058, 7.818], [2.272, 2.344, 8.678], [1.971, 1.234, 7.548], [5.749, 4.013, 7.044], [7.004, 6.656, 6.249], [0.019, 6.984, 11.153], [10.031, 2.235, 23.23], [2.038, 9.274, 18.106], [7.118, 4.021, 19.99], [0.505, 5.692, 19.611], [1.958, 0.553, 19.983], [3.633, 3.984, 23.656], [2.19, 7.483, 22.135], [4.781, 5.732, 23.223], [0.261, 2.352, 16.219], [9.807, 9.156, 17.762], [7.187, 2.158, 18.063], [10.029, 5.735, 23.238], [6.031, 5.733, 21.638], [6.073, 0.482, 23.604], [0.566, 2.268, 19.598], [1.697, 1.945, 17.798], [8.881, 7.486, 23.665], [1.202, 8.927, 14.545], [8.884, 0.491, 23.665], [4.365, 2.225, 17.696], [8.882, 3.983, 23.66], [4.78, 9.23, 23.228], [0.567, 9.236, 19.521], [0.78, 9.228, 21.653], [7.998, 9.107, 14.478], [5.777, 5.352, 16.178], [6.445, 3.576, 15.637], [0.824, 3.986, 23.603], [7.199, 7.46, 19.882], [6.328, 6.476, 14.789], [4.424, 5.947, 17.792], [3.308, 9.231, 21.841], [1.936, 7.474, 20.0], [9.91, 0.434, 19.665], [3.143, 7.512, 18.3], [8.56, 2.236, 21.841], [0.824, 0.485, 23.603], [7.446, 7.485, 22.131], [4.657, 4.022, 19.508], [3.632, 7.483, 23.655], [10.032, 9.234, 23.24], [5.741, 5.749, 19.518], [8.559, 9.237, 21.854], [3.305, 5.733, 21.84], [8.502, 0.524, 18.193], [0.787, 2.234, 21.647], [1.897, 3.966, 19.837], [7.2, 0.423, 19.972], [0.779, 5.738, 21.651], [3.311, 2.232, 21.846], [6.074, 3.99, 23.603], [5.757, 2.284, 19.461], [3.633, 0.481, 23.659], [5.929, 9.242, 19.481], [9.712, 2.338, 18.071], [9.381, 3.807, 15.936], [9.899, 7.526, 19.69], [7.447, 0.486, 22.137], [4.632, 7.566, 19.716], [8.558, 5.736, 21.85], [6.072, 7.479, 23.599], [8.525, 7.49, 18.162], [7.444, 3.986, 22.131], [3.178, 0.532, 18.212], [4.78, 2.233, 23.236], [9.884, 3.965, 19.931], [6.034, 2.239, 21.653], [9.57, 5.633, 18.118], [0.823, 7.485, 23.613], [6.034, 9.229, 21.646], [2.195, 3.983, 22.13], [2.196, 0.482, 22.132], [4.73, 2.197, 15.482], [4.026, 4.386, 15.79], [6.741, 10.166, 12.549], [7.019, 5.719, 17.853], [8.429, 3.914, 18.453], [8.231, 6.769, 13.969], [2.609, 4.879, 14.28], [6.547, 1.002, 14.859], [9.86, 9.242, 15.531], [1.702, 5.99, 17.924], [3.066, 4.09, 17.867], [3.599, 0.276, 16.083], [7.965, 2.697, 14.546], [7.315, 9.254, 17.969], [9.151, 7.13, 16.018], [0.051, 5.493, 16.35], [4.666, 0.849, 11.762], [9.322, 0.771, 16.137], [7.422, 2.466, 12.537], [4.681, 0.451, 19.565]]}, "structure_after_r2SCAN": {"cell_angstrom": [10.5, 10.5, 29.0], "elements": "Si O O O O O O Si O Si O O Si O Si Si O O O O O O O Si O Si Si Si O Si O O Si O Si O O O Si Si O O O O O O Si Si O O O O O O Si Si O O O O O Si Si O O O O Si O Si O Si Hf O O Hf O O Hf Hf Hf O O Hf O O Hf O O O O O O Hf Hf O O Hf O O O O O O O O Hf O O Hf O O Hf Hf O O Hf O O O O O O Hf O Hf O O O Hf O O O Hf Hf Hf Hf O O O O O Hf Hf Lu O O O Sc Lu Lu O Lu O Lu O Lu O O Sc O O O O", "tags": "11101010101011101001100101010110001111101001011000011100110100110100000121111222111222112121221211121112111222122122121122212111121221212121222211111111111111111111", "positions_angstrom": [[8.258, 3.727, 11.867], [9.718, 3.124, 11.416], [8.49, 4.731, 13.147], [4.388, 4.452, 6.22], [4.876, 9.212, 17.334], [7.135, 4.186, 6.153], [2.042, 1.191, 11.938], [8.097, 5.47, 6.529], [3.31, 1.581, 9.677], [2.338, 1.19, 5.964], [6.501, 1.164, 9.962], [5.652, 2.505, 7.598], [5.553, 7.696, 9.788], [6.823, 6.69, 10.058], [1.901, 2.341, 13.024], [0.326, 8.301, 8.59], [9.691, 7.239, 12.354], [5.387, 7.601, 8.198], [7.51, 8.94, 7.131], [4.067, 7.292, 10.324], [3.402, 8.112, 15.696], [2.685, 3.723, 7.932], [7.8, 0.941, 7.722], [0.537, 3.858, 10.887], [9.202, 10.196, 5.576], [6.048, 0.097, 11.117], [0.176, 9.542, 5.907], [4.461, 9.382, 15.73], [9.549, 5.746, 5.828], [3.264, 0.672, 11.029], [1.427, 6.484, 14.722], [5.148, 8.707, 5.936], [6.307, 1.23, 8.369], [0.181, 9.492, 7.521], [2.687, 8.152, 10.41], [3.287, 2.713, 13.762], [9.936, 7.962, 9.879], [3.406, 6.967, 13.383], [7.288, 5.31, 9.279], [5.132, 10.328, 6.192], [1.69, 4.092, 15.813], [1.743, 5.409, 5.992], [5.978, 4.854, 8.434], [0.696, 2.011, 14.042], [0.517, 6.892, 7.799], [1.106, 2.939, 9.676], [2.39, 7.762, 14.332], [0.481, 6.482, 6.225], [0.49, 7.967, 5.44], [2.345, 2.781, 5.507], [3.814, 0.568, 5.647], [5.889, 9.169, 10.355], [1.892, 8.506, 9.055], [0.203, 5.411, 10.578], [2.765, 4.144, 6.362], [6.256, 7.944, 6.867], [7.642, 4.332, 10.493], [5.528, 9.261, 14.548], [8.501, 5.274, 8.104], [3.058, 9.603, 10.961], [6.557, 0.323, 5.529], [7.849, 10.387, 6.46], [6.867, 10.06, 14.008], [1.616, 7.396, 11.352], [1.267, 0.123, 5.335], [1.599, 3.799, 12.214], [5.297, 0.058, 7.818], [2.272, 2.344, 8.678], [1.971, 1.234, 7.548], [5.749, 4.013, 7.044], [7.004, 6.656, 6.249], [0.065, 6.985, 11.076], [10.323, 2.345, 22.904], [2.302, 9.387, 17.809], [7.405, 4.133, 19.662], [0.772, 5.804, 19.297], [2.251, 0.674, 19.67], [3.925, 4.094, 23.331], [2.482, 7.592, 21.809], [5.073, 5.842, 22.897], [0.499, 2.474, 15.993], [10.068, 9.3, 17.449], [7.46, 2.257, 17.748], [10.321, 5.844, 22.912], [6.323, 5.843, 21.312], [6.365, 0.592, 23.278], [0.843, 2.37, 19.298], [1.968, 2.064, 17.494], [9.173, 7.595, 23.339], [1.445, 9.048, 14.25], [9.176, 0.601, 23.339], [4.624, 2.316, 17.392], [9.174, 4.093, 23.334], [5.072, 9.34, 22.902], [0.834, 9.348, 19.205], [1.072, 9.338, 21.327], [8.169, 9.151, 14.31], [5.97, 5.405, 15.92], [6.651, 3.624, 15.44], [1.116, 4.096, 23.277], [7.479, 7.561, 19.575], [6.412, 6.561, 14.538], [4.661, 6.036, 17.502], [3.6, 9.341, 21.515], [2.215, 7.57, 19.684], [10.189, 0.528, 19.39], [3.399, 7.611, 17.991], [8.852, 2.346, 21.515], [1.116, 0.594, 23.277], [7.738, 7.594, 21.805], [4.943, 4.125, 19.18], [3.925, 7.592, 23.33], [10.324, 9.344, 22.914], [6.022, 5.854, 19.203], [8.851, 9.346, 21.528], [3.597, 5.843, 21.514], [8.761, 0.61, 17.914], [1.079, 2.343, 21.322], [2.18, 4.08, 19.528], [7.482, 0.527, 19.655], [1.071, 5.847, 21.325], [3.604, 2.341, 21.52], [6.366, 4.099, 23.277], [6.039, 2.392, 19.135], [3.925, 0.59, 23.333], [6.19, 9.339, 19.164], [9.97, 2.392, 17.809], [9.582, 3.922, 15.807], [10.177, 7.652, 19.377], [7.739, 0.596, 21.811], [4.91, 7.675, 19.398], [8.85, 5.846, 21.524], [6.365, 7.589, 23.273], [8.789, 7.602, 17.864], [7.736, 4.096, 21.805], [3.451, 0.638, 17.918], [5.072, 2.343, 22.91], [10.169, 4.068, 19.604], [6.326, 2.349, 21.327], [9.826, 5.756, 17.839], [1.115, 7.595, 23.287], [6.326, 9.339, 21.32], [2.487, 4.092, 21.804], [2.488, 0.592, 21.806], [4.926, 2.274, 15.175], [4.23, 4.464, 15.476], [6.942, 10.243, 12.4], [7.278, 5.838, 17.533], [8.713, 4.016, 18.1], [8.357, 6.815, 13.847], [2.832, 4.985, 13.952], [6.725, 1.0, 14.755], [10.087, 9.379, 15.216], [1.946, 6.096, 17.597], [3.311, 4.182, 17.563], [3.794, 0.365, 15.778], [8.201, 2.651, 14.49], [7.563, 9.348, 17.66], [9.403, 7.247, 15.77], [0.309, 5.619, 16.072], [4.709, 0.792, 11.74], [9.483, 0.921, 15.824], [7.451, 2.523, 12.531], [4.968, 0.55, 19.252]]}, "run_times": ["melt and quench of 2 cells with the learned potential PET-MAD, 64 runs (164 atoms): 2,024 to 5,140 s each on 4 vCPUs (AMD EPYC, Intel Xeon).", "r²SCAN relaxation, 128 runs (164 atoms): 130 to 1,020 s each on 16 vCPUs (AMD EPYC, Intel Xeon).", "HSE06 single point, 4 runs (164 atoms): 425 to 596 s each on 16 vCPUs (AMD EPYC)."]}